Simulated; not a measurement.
{"formula": "Cs4Mg3Cl10", "space_group": "I4/mmm", "property": "Bader charges", "method": {"name": "r²SCAN+rVV10, with Bader's analysis of the density", "program": "our DFT code", "known_error": "In our tests on over 100 crystals, our DFT code's and VASP's mean charges of an element differed by 0.01 e in the median, and by about 0.3 e at most, in perchlorates, where our DFT code's match a calculation with all the electrons."}, "notes": ["A Bader charge is not an oxidation state: in a salt it's usually smaller, and in an alloy it also counts how the atoms share the space.", "Our own script averages the atoms' charges, and gives any maximum of the density on a bond between two like atoms of a non-metal or metalloid to those atoms.", "The remaining notes are on the crystal's structure and ground state.", "The gap of a halide in r²SCAN+rVV10 is typically 25 to 35% too narrow, by our tests."], "values": {"mean_charges_e": {"Cs": 0.86, "Mg": 1.75, "Cl": -0.87}, "mean_basin_volumes_Å3": {"Cs": 35.2, "Mg": 5.6, "Cl": 30.7}}, "structure": {"cell": {"a": 5.047, "c": 36.934}, "sites": [["Cs", "4e", 0, 0, 0.2982], ["Cs", "4e", 0, 0, 0.4323], ["Mg", "2a", 0, 0, 0], ["Mg", "4e", 0, 0, 0.1373], ["Cl", "4c", 0, 0.5, 0], ["Cl", "4e", 0, 0, 0.0683], ["Cl", "4e", 0, 0, 0.2044], ["Cl", "8g", 0, 0.5, 0.1359]], "relaxed_in": "r²SCAN+rVV10", "starting_structure": "a calculated one from the Alexandria database"}, "ground_state": {"method": "r²SCAN+rVV10", "program": "our DFT code", "energy_above_hull_meV_per_atom": 7, "magnetic_order": "none"}, "run_times": {"this_property": ["Our DFT code, r²SCAN+rVV10 single point with Bader charges (17 atoms, 81 k-points): 56 s on 4 vCPUs (Intel Xeon)."]}}